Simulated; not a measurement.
{"formula": "WMoO6", "space_group": "Amm2", "property": "vacancy", "of": {"defect": "W vacancy", "charge": 0}, "method": {"name": "r²SCAN supercell, relaxed in a fixed cell", "program": "dft", "known_error": "In 25 pure metals the vacancy's energy was 0.3 eV from the measured one on average and up to 1.1 eV off, and five vacancies other than O's in compounds with a gap were 0.2 to 1.1 eV too low; no alloy or metallic compound was checked, and of magnetic compounds only two oxides, whose O vacancies were 0.3 and 0.9 eV too high."}, "notes": ["Those differ slightly, which adds to the error of any difference between the runs, and can by itself fail a check.", "Only the neutral defect was calculated, though in a crystal with a gap a charged one may cost less.", "The values leave out spin–orbit coupling.", "The remaining notes are on the crystal's structure and ground state.", "The gap in r²SCAN is typically 20 to 30% too narrow, by our tests."], "values": {"formation_energy_with_its_atom_put_in_its_element_eV": null, "element_as": null, "change_of_net_moment_muB": null}, "structure": {"cell": {"a": 7.364, "b": 5.512, "c": 5.559}, "sites": [["W", "2a", 0, 0, 0], ["Mo", "2b", 0.5, 0, 0.1482], ["O", "4c", 0.2509, 0, 0.0693], ["O", "4d", 0, 0.2455, 0.7965], ["O", "4e", 0.5, 0.2443, 0.3425]], "relaxed_in": "r²SCAN", "starting_structure": "a calculated one from the Materials Project"}, "ground_state": {"method": "r²SCAN", "program": "dft", "energy_above_hull_meV_per_atom": 7, "magnetic_order": "none"}, "notes_on_the_results": {"notes": ["Its energy isn't settled. Of the 23 atoms over 5.4 Å away, it moves 1 by more than the 0.5 Å that is allowed. The largest such move is O's 0.59 Å, so the supercell may be too small for it, or the crystal unstable. In a supercell of 64 atoms that repeats every 10.7 Å, the calculation gave 13.48 eV for the vacancy, against bcc W (space group Im-3m). The vacancy is set against the supercell relaxed without it, which lies 0.09 eV under the undistorted crystal. The cell's net moment changed by 2.00 μB. A lone vacancy's energy in this crystal may be very different, so nothing here counts as a value. A learned potential (PET-OMat) finds the crystal itself ready to distort, as DFT does, so DFT started from the undistorted crystal. There was no general search for other minima, and one may be lower. Six further starting structures for DFT had a new bond or two between the vacancy's anions. One of those gave the lowest form. Its lead over the other forms may include the crystal's own gain."]}, "run_times": {"this_property": ["The learned potential PET-OMat, relaxations of a supercell with a vacancy (63 atoms, 1 defect position): 2.0 min on 16 vCPUs (AMD EPYC).", "r²SCAN relaxation in a fixed cell, 12 runs (8 k-points): from 38 s (64 atoms, 9 steps) to 2.3 min (63 atoms, spin-polarised, 16 steps) on 16 vCPUs (AMD EPYC), summing to 19 min.", "r²SCAN single point, 17 runs: from 21 s to 1.9 min (both of those: 63 atoms, 8 k-points, spin-polarised) on 16 vCPUs (AMD EPYC), summing to 12 min.", "r²SCAN single point, 2 runs (8 atoms): 6 s (64 k-points) and 9 s (128 k-points) on 4 vCPUs (AMD EPYC).", "r²SCAN single point (63 atoms, 8 k-points, spin-polarised): 75 s on 16 vCPUs (AMD EPYC).", "Together these used 9.2 vCPU-hours.", "Its runs, timed or not, include those on the perfect crystal, but not any shared ones behind its element's energy."]}}